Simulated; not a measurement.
{"formula": "Cu3WSe4", "space_group": "P-43m", "property": "a calculation that gave no result", "of": {"calculation": "magnetocrystalline anisotropy", "settings": {"functional": "r2SCAN", "self-consistent": false}}, "method": {"name": "magnetocrystalline anisotropy, for the crystal as relaxed in r²SCAN", "program": "dft"}, "notes": ["The remaining notes are on the crystal's structure and ground state.", "The magnetic orders were compared without spin–orbit coupling, which is strong on W, and can change which is lowest.", "r²SCAN can give a metal moments that are too large, or that the real one lacks, and can choose the wrong order."], "caution": "The crystal's structure or ground state is in some doubt; see the notes after the results.", "structure": {"cell": {"a": 5.631}, "sites": [["Cu", "3c", 0, 0.5, 0.5], ["W", "1b", 0.5, 0.5, 0.5], ["Se", "4e", 0.2514, 0.2514, 0.2514]], "relaxed_in": "r²SCAN", "starting_structure": "a calculated one from the Alexandria database"}, "ground_state": {"method": "r²SCAN", "program": "dft", "energy_above_hull_meV_per_atom": 76, "magnetic_order": "ferromagnetic", "kind_of_order_is_decided_in_this_method": false}, "notes_on_the_results": {"notes": ["No orbital moments are given, since the spins' response to spin–orbit coupling could not be solved. By its cubic symmetry the crystal has no anisotropy of second order.", "The remaining notes are on the crystal's structure and ground state.", "The magnetic order is undecided, since the lowest states are too close to rank with confidence."]}, "run_times": {"this_calculation": ["r²SCAN single point with force-theorem magnetic anisotropy, stopped by an error (8 atoms, 256 k-points, spin-polarised): 38 s on 16 vCPUs (AMD EPYC)."]}}